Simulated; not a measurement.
{"formula": "Cu3TiS4", "space_group": "P-43m", "property": "magnetic ground state among collinear orders", "method": {"name": "r²SCAN", "program": "dft", "known_error": "On metals with no moment on V to Ni or in an f shell in our tests, it told rightly whether a magnet has a net moment or is an antiferromagnet in 4 of 7, gave moments to 7 of 18 that have no magnetic order, and made weak magnets' moments several times too large. Its competing phases and elements may have used any of our builds. Put on one zero, their energies agreed within 0.13 meV per atom in nine of ten, but about one magnetic run in fifty ended in another state."}, "notes": ["The moments are spins alone, and a site's is that within a sphere whose radius is about 0.4 of its atom's shortest bond."], "caution": "Some of these results are doubtful; see the notes after them.", "values": {"magnetic_order": "ferromagnetic", "kind_of_order_is_decided_in_this_method": true, "net_moment_μB_per_formula_unit": 0.81, "magnetisation_T": 0.059, "site_moments_μB": {"Cu": 0.14, "S": 0.06}, "spin_polarisation_at_fermi_level_percent": -60, "list_of_orders": [{"order": "parallel spins", "energy_meV_per_magnetic_atom": 0}, {"order": "no moments", "energy_meV_per_magnetic_atom": 0.7}]}, "structure": {"cell": {"a": 5.444}, "sites": [["Cu", "3c", 0, 0.5, 0.5], ["Ti", "1b", 0.5, 0.5, 0.5], ["S", "4e", 0.2596, 0.2596, 0.2596]], "relaxed_in": "r²SCAN", "starting_structure": "a calculated one, made by putting other elements into a structure from the Materials Project or the Crystallography Open Database and relaxing it with the learned potential PET-OMat"}, "ground_state": {"method": "r²SCAN", "program": "dft", "energy_above_hull_meV_per_atom": 20}, "notes_on_the_results": {"notes": ["By their coarse meshes of k-points, the list's energies can be several meV off.", "The polarisation is averaged over about 0.1 eV, and is negative since it favours the minority spin.", "DFT often gives a metal weak moments that the real one lacks, so this one's may not be real.", "This is the lowest state found from six collinear starts. The list's distances and energies, per Cu, are from rougher runs with fewer k-points, on the structure relaxed from parallel spins. With the full k-points, and relaxed only where that promised a gain, the best other state lies 4.4 meV per Cu higher.", "It isn't a half-metal: the majority spin has a gap of 2.19 eV, but the Fermi level lies 0.15 eV below it."]}}